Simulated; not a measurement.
{"formula": "CuC5NH3I4", "space_group": "P-1", "property": "electric field gradients and quadrupole couplings", "method": {"name": "r²SCAN+rVV10", "program": "dft", "known_error": "In our tests on 74 crystals, 83 quadrupole couplings of various elements lay typically 10% from the measured ones, and within 25% four times in five, though small ones can be far off."}, "notes": ["The gradients are for atoms at rest. Vzz is the tensor's principal value of largest size. A coupling is the size of eQVzz/h, for the isotope's tabulated quadrupole moment Q (Stone, IAEA, INDC(NDS)-0833, 2021). A site's number counts its element's sites in the structure's order.", "Spin–orbit coupling is left out, which can move the gradients at and beside I. In our tests it moved some heavy elements' by next to nothing, and Bi's in Bi₂Se₃ by over half.", "Our tests had no ²H, and no ¹⁴N in a molecule. Where water or a CH₃, NH₃ or NH₄ group turns, a measured coupling is an average, and can be far smaller.", "The remaining notes are on the crystal's structure and ground state.", "r²SCAN binds monovalent Cu in halides too weakly against divalent Cu and the metal, by 0.3 to 0.5 eV for each Cu atom in our tests against measurement. So it makes the real CuCl, CuBr and CuI unstable, and halides with less Cu too stable.", "r²SCAN+rVV10 puts Cu's and Ag's filled d levels too high, so such a compound's gap is typically 0.6 to 1.1 eV too narrow, and can close."], "caution": "Some of these results are doubtful; see the notes after them.", "values": {"sites": {"Cu": {"Vzz_1e21_V_per_m2": -5.1, "asymmetry": 0.47, "Vzz_axis": "towards a neighbouring N", "isotope": "63Cu", "quadrupole_coupling_size_MHz": 27.1, "highest_NQR_line_MHz": 14.1}, "C1": {"Vzz_1e21_V_per_m2": -2.51, "asymmetry": 0.98}, "C2": {"Vzz_1e21_V_per_m2": -2.82, "asymmetry": 0.05}, "C3": {"Vzz_1e21_V_per_m2": 3.19, "asymmetry": 0.25}, "C4": {"Vzz_1e21_V_per_m2": -2.81, "asymmetry": 0.03}, "C5": {"Vzz_1e21_V_per_m2": 2.57, "asymmetry": 1.0}, "N": {"Vzz_1e21_V_per_m2": -6.58, "asymmetry": 0.21, "isotope": "14N", "quadrupole_coupling_size_MHz": 3.25, "highest_NQR_line_MHz": 2.61}, "H1": {"Vzz_1e21_V_per_m2": 2.79, "asymmetry": 0.06, "isotope": "2H", "quadrupole_coupling_size_MHz": 0.193, "highest_NQR_line_MHz": 0.148}, "H2": {"Vzz_1e21_V_per_m2": 2.77, "asymmetry": 0.09, "isotope": "2H", "quadrupole_coupling_size_MHz": 0.191, "highest_NQR_line_MHz": 0.148}, "H3": {"Vzz_1e21_V_per_m2": 2.74, "asymmetry": 0.09, "isotope": "2H", "quadrupole_coupling_size_MHz": 0.189, "highest_NQR_line_MHz": 0.146}, "I1": {"Vzz_1e21_V_per_m2": 125, "asymmetry": 0.08, "isotope": "127I", "quadrupole_coupling_size_MHz": 2077, "highest_NQR_line_MHz": 622}, "I2": {"Vzz_1e21_V_per_m2": 114, "asymmetry": 0.06, "isotope": "127I", "quadrupole_coupling_size_MHz": 1904, "highest_NQR_line_MHz": 571}, "I3": {"Vzz_1e21_V_per_m2": 23.1, "asymmetry": 0.94, "isotope": "127I", "quadrupole_coupling_size_MHz": 384, "highest_NQR_line_MHz": 103}, "I4": {"Vzz_1e21_V_per_m2": 116, "asymmetry": 0.1, "isotope": "127I", "quadrupole_coupling_size_MHz": 1929, "highest_NQR_line_MHz": 578}}}, "structure": {"cell": {"a": 4.148, "b": 11.149, "c": 12.092, "alpha": 79.71, "beta": 88.71, "gamma": 83.25}, "sites": [["Cu", "2i", 0.2309, 0.0809, 0.4828], ["C", "2i", 0.0134, 0.335, 0.3769], ["C", "2i", 0.0302, 0.5624, 0.7074], ["C", "2i", 0.1011, 0.4331, 0.1866], ["C", "2i", 0.2788, 0.324, 0.1705], ["C", "2i", 0.3204, 0.2248, 0.2586], ["N", "2i", 0.1861, 0.2303, 0.3598], ["H", "2i", 0.0657, 0.5115, 0.119], ["H", "2i", 0.091, 0.6646, 0.5402], ["H", "2i", 0.46, 0.139, 0.2481], ["I", "2i", 0.0706, 0.9701, 0.1134], ["I", "2i", 0.2884, 0.4, 0.6721], ["I", "2i", 0.2878, 0.8893, 0.388], ["I", "2i", 0.4727, 0.3031, 0.0133]], "relaxed_in": "r²SCAN+rVV10", "starting_structure": "a measured one from the Crystallography Open Database"}, "ground_state": {"method": "r²SCAN+rVV10", "program": "dft", "energy_above_hull_meV_per_atom": 282, "magnetic_order": "none"}, "notes_on_the_results": {"notes": ["By Löwdin's projections, Cu's d orbitals hold 9.84 electrons, and dxy + dx²−y² − (dxz + dyz)/2 − dz² is +0.01, with z along the axis of Vzz. These counts move charge from anions to cations, so they compare only between sites with like neighbours, and to about 0.03 electron. A positive imbalance makes Vzz more positive, but uneven p orbitals, which aren't counted, often outweigh it.", "Where the asymmetry is near 1, Vzz's sign and axis say little."]}, "run_times": {"this_property": ["r²SCAN+rVV10 single point with electric field gradients (28 atoms, 81 k-points): 29 s on 16 vCPUs (AMD EPYC).", "r²SCAN+rVV10 single point (28 atoms, 81 k-points): 38 s on 16 vCPUs (AMD EPYC).", "Together these used 18 vCPU-minutes."]}}